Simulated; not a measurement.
{"formula": "BaTb2PdO5", "space_group": "P4/mbm", "property": "electric field gradients and quadrupole couplings", "method": {"name": "r²SCAN", "program": "our DFT code", "known_error": "In our tests on 74 crystals, 83 quadrupole couplings of various elements lay typically 10% from the measured ones, and within 25% four times in five, though small ones can be far off."}, "notes": ["The gradients are for atoms at rest. Vzz is the tensor's principal value of largest size. A coupling is the size of eQVzz/h, for the isotope's tabulated quadrupole moment Q (Stone, IAEA, INDC(NDS)-0833, 2021). A site's number counts its element's sites in the structure's order.", "Any hyperfine field from the 4f moments of Tb is left out.", "The remaining notes are on the crystal's structure and ground state.", "Tb is calculated as trivalent, with its 4f electrons held in the core, so their moment and levels are left out. Its PAW file is pslibrary's, regenerated with an added f projector that was set by agreement with VASP.", "Tb's filled 4f level can really lie above the anions' bands, and narrow the gap greatly.", "The gap in r²SCAN is usually too narrow, unless a real 4f level lies inside it."], "values": {"sites": {"Ba": {"Vzz_1e21_V_per_m2": -8.09, "asymmetry": 0.0, "isotope": "137Ba", "quadrupole_coupling_size_MHz": 46.2, "highest_NQR_line_MHz": 23.1}, "Tb": {"Vzz_1e21_V_per_m2": null}, "Pd": {"Vzz_1e21_V_per_m2": null}, "O1": {"Vzz_1e21_V_per_m2": -1.01, "asymmetry": 0.0, "Vzz_axis": "along c", "isotope": "17O", "quadrupole_coupling_size_MHz": 0.624, "highest_NQR_line_MHz": 0.187}, "O2": {"Vzz_1e21_V_per_m2": 7.45, "asymmetry": 0.09, "Vzz_axis": "towards a neighbouring Pd", "isotope": "17O", "quadrupole_coupling_size_MHz": 4.61, "highest_NQR_line_MHz": 1.38}}}, "structure": {"cell": {"a": 6.547, "c": 5.864}, "sites": [["Ba", "2a", 0, 0, 0], ["Tb", "4h", 0.1729, 0.6729, 0.5], ["Pd", "2d", 0, 0.5, 0], ["O", "2b", 0, 0, 0.5], ["O", "8k", 0.3592, 0.8592, 0.2577]], "relaxed_in": "r²SCAN", "starting_structure": "a measured one from the Crystallography Open Database"}, "ground_state": {"method": "r²SCAN", "program": "our DFT code", "energy_above_hull_meV_per_atom": 0, "magnetic_order_without_4f_moments": "none"}, "notes_on_the_results": {"notes": ["In 10²¹ V/m², Vzz comes out as +10.5 (asymmetry 0.00) at Tb. That isn't given as a value, since the 4f electrons are frozen as a round shell, which leaves out their own gradient.", "In 10²¹ V/m², Vzz comes out as +4.71 (asymmetry 0.14) at Pd. That isn't given as a value, since it's what is left of large parts that cancel, on which our codes have disagreed.", "By Löwdin's projections, O1's p orbital along the axis of Vzz holds 1.70 electrons, and the two across it 1.66 each on average; O2's p orbital along the axis of Vzz holds 1.53 electrons, and the two across it 1.72 each on average. These counts move charge from anions to cations, so they compare only between sites with like neighbours, and to about 0.03 electron. In our tests an imbalance of under 0.2 electron followed the gradient poorly."]}, "run_times": {"this_property": ["Our DFT code, r²SCAN single point with electric field gradients (18 atoms, 144 k-points): 18 s on 4 vCPUs (AMD EPYC).", "Our DFT code, r²SCAN single point (18 atoms, 144 k-points): 27 s on 4 vCPUs (AMD EPYC).", "Together these used 3.0 vCPU-minutes."]}}